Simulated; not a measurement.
{"material": "amorphous SiO₂/largely crystalline HfO₂ with an oxide layer of 50% Ag and 50% Lu, at 10.9×10¹⁴ cations/cm²", "family": "thinner and thicker dipole layers between amorphous silica and largely crystalline hafnia", "design": {"dopant": "Lu", "codopant": "Ag", "share": 50, "cations": 12}, "added_cations_1e14_per_cm2": {"Ag": 5.44, "Lu": 5.44}, "method": "Learned potentials made this structure. NEP89 quenched the two films, and PET-MAD relaxed them, and then, with every mass set to 25 u, melted the middle of the stack at 5000 K, held it at 3200 K for 4.5 ps, cooled it to 1400 K in 9 ps and then to 100 K, and relaxed it. r²SCAN at 500 eV (PAW, Γ point, dipole correction) then relaxed it for up to 12 steps, towards 0.12 eV/Å. Atoms tagged 0 stayed where the potentials put them, and those tagged 2 moved as one body. The undoped stacks' and crystalline oxides' values were calculated beforehand in the DFT code, with the same PAW files. A threshold shift is the vacuum step of a blank, which is the same stack with a layer of HfO₂, less this stack's. The blank's layer has as many cations as this one. What HSE06 adds to the blank is taken from a blank with eight. No cell was tested for whether bonds still join the silica to the hafnia.", "check_against_measurements": "At this dose the method failed its check. With La, Al and Y, mean shifts from the blank were 0.37 V off, where predicting no shift gives 0.29, though the three came out in the measured order. From the stack with no layer, which wasn't the check's zero, they were 0.20 V off. The measured values were interpolated or scaled from other doses, and the other elements and quantities are unchecked at this one. No measured shift was compared for Ag. No measured shift was compared for Lu.", "limits": "There is no silicon channel, gate metal or fixed charge, and the layer was put at the interface by hand. The potentials have no explicit long-range electrostatics. PET-MAD's energies favour large dipoles more than r²SCAN's do, so it probably exaggerates differences between layers. The slab's free faces can set its gap. The melt's height is fixed by an assumed volume for each oxide, which the added thickness mostly repeats.", "note": "This is one small glass. Its step scatters from glass to glass by 0.6 to 1.2 V, depending on the layer, so only the mean of many is a prediction. A state's shares are as the DFT code divides it among the atoms, and another division would give other shares.", "zero_of_the_shifts": "The blank only adds HfO₂ to HfO₂, which should shift nothing, yet its vacuum step lies 0.41 ± 0.05 V from that of the stack with no layer, for an unknown cause. So the zero of these shifts is unsure by about that much, and those from the blank were mostly more negative than the measured ones.", "threshold_shift_of_all_cells_V": {"mean": -1.001, "standard_error": 0.092, "cells": 122, "mean_from_the_stack_with_no_layer": -0.573}, "r2SCAN": {"vacuum_step_hafnia_less_silica_eV": 1.627, "slab_gap_eV": 1.926, "highest_filled_state_shares": {"O": 0.95, "Si": 0.0, "Hf": 0.04, "Lu": 0.0, "Ag": 0.0}, "lowest_empty_state_shares": {"O": 0.52, "Si": 0.11, "Hf": 0.0, "Lu": 0.01, "Ag": 0.36}, "threshold_shift_V": -3.191, "largest_force_left_eV_per_angstrom": 0.087, "dopants": {"Ag": {"effective_coordination_number": 3.03, "oxygen_bond_angstrom": 2.289, "share_of_its_oxygens_on_Si": 0.8, "share_of_its_oxygens_on_Hf": 0.13}, "Lu": {"effective_coordination_number": 5.65, "oxygen_bond_angstrom": 2.243, "share_of_its_oxygens_on_Si": 0.38, "share_of_its_oxygens_on_Hf": 0.69}}, "Si_O_Si_bridges": 41, "oxygens_on_one_Si": 14, "O_O_bonds": 0}, "structure_from_the_learned_potentials": {"cell_angstrom": [10.5, 10.5, 30.0], "elements": "O O O O O O Si O O O O O Si Si O O Si O O Si O O Si Si O O O Si O Si Si O O O O O Si O O O Si O O Si Si Si O Si Si Si Si Si O O Si Si O O O O O Si O O Si O O O O O O O Hf O Hf Hf O Hf Hf Hf O Hf O O O O O O O Hf Hf O Hf Hf O O O O Hf O O O Hf O O O O Hf O O O O O Hf O O O Hf Hf Hf O Hf O O O Hf Hf O O O O O O O O O O Hf Hf O O O Hf O O Lu Lu O Ag Lu O O O Ag Lu Ag O O O O O O Lu Lu Ag Ag Ag O", "tags": "110111010000111101000011111101010110011010100010111110011111100110000001211121212222122121212111212211212112111221112111122221221122122221211122111111111111111111111111", "positions_angstrom": [[5.413, 1.33, 14.512], [9.811, 8.89, 15.832], [5.738, 10.232, 6.413], [4.572, 6.616, 14.24], [6.214, 9.408, 20.047], [4.654, 2.287, 10.061], [6.43, 6.566, 7.641], [1.106, 6.848, 14.586], [1.25, 0.537, 7.526], [0.655, 1.933, 5.406], [3.642, 8.702, 6.851], [6.142, 5.999, 9.163], [4.855, 3.409, 11.249], [4.83, 6.285, 10.109], [10.058, 1.334, 9.204], [5.387, 1.855, 18.074], [0.728, 7.141, 8.042], [2.165, 1.758, 9.67], [9.621, 7.134, 5.496], [8.644, 1.46, 8.381], [10.139, 5.967, 7.8], [3.02, 0.403, 5.733], [4.004, 7.216, 12.878], [3.909, 1.234, 17.813], [0.493, 4.863, 12.8], [8.208, 1.108, 11.52], [0.104, 7.323, 12.121], [9.42, 4.308, 12.956], [0.461, 9.756, 5.3], [8.627, 10.049, 11.847], [0.999, 1.764, 8.563], [5.0, 7.064, 11.534], [2.16, 6.698, 7.39], [0.863, 7.536, 9.62], [6.48, 3.263, 11.509], [4.944, 6.432, 6.927], [1.363, 0.512, 5.91], [7.797, 2.474, 9.343], [9.646, 9.359, 10.765], [7.773, 0.113, 8.154], [3.67, 1.093, 9.697], [8.379, 9.39, 5.984], [6.725, 4.484, 16.866], [7.14, 9.61, 7.041], [4.124, 10.233, 6.791], [3.674, 7.267, 7.562], [2.592, 0.775, 13.13], [10.28, 2.947, 6.391], [0.445, 8.387, 10.948], [1.073, 6.4, 13.055], [2.9, 10.026, 12.205], [7.883, 2.625, 10.967], [1.263, 2.527, 15.467], [0.056, 8.493, 7.447], [9.87, 8.713, 5.994], [9.02, 9.982, 14.92], [1.654, 9.317, 11.459], [3.779, 8.868, 13.004], [4.015, 3.21, 12.589], [9.062, 3.606, 11.503], [7.462, 9.603, 15.238], [9.252, 5.818, 6.443], [8.962, 2.128, 6.929], [7.227, 9.222, 11.811], [10.125, 2.45, 15.4], [9.746, 4.379, 5.8], [3.961, 7.389, 9.157], [6.796, 8.162, 7.705], [7.65, 5.815, 6.849], [4.055, 0.388, 8.284], [0.745, 3.134, 7.706], [3.821, 10.465, 10.864], [5.199, 6.573, 23.169], [7.1, 5.465, 19.641], [3.382, 2.496, 20.601], [4.905, 8.636, 18.466], [5.198, 2.689, 24.643], [6.882, 0.794, 19.538], [3.448, 3.985, 24.273], [0.158, 4.381, 20.796], [1.699, 2.69, 24.645], [6.95, 9.236, 24.27], [10.449, 0.207, 22.884], [6.949, 2.736, 22.688], [8.889, 6.469, 16.854], [5.201, 7.942, 24.64], [5.198, 10.382, 24.695], [9.695, 3.341, 16.696], [3.447, 2.735, 22.688], [0.174, 7.028, 16.452], [3.449, 9.236, 24.27], [8.777, 4.071, 21.21], [6.946, 3.986, 24.272], [10.346, 7.558, 20.279], [4.128, 8.28, 16.61], [1.496, 5.492, 16.842], [3.449, 0.208, 22.881], [5.297, 1.635, 20.955], [8.697, 6.572, 23.17], [10.452, 7.986, 22.684], [2.266, 4.194, 20.439], [8.767, 6.748, 21.202], [10.449, 9.233, 24.272], [0.739, 7.967, 18.132], [3.45, 5.458, 22.883], [8.456, 1.141, 20.937], [5.175, 6.678, 21.035], [1.698, 6.572, 23.168], [10.227, 5.63, 19.306], [2.591, 6.504, 12.452], [3.689, 10.471, 18.814], [8.699, 7.941, 24.641], [8.698, 10.382, 24.699], [6.885, 3.83, 20.838], [1.536, 6.49, 21.037], [3.618, 0.808, 16.301], [10.45, 2.733, 22.69], [5.199, 3.962, 18.002], [10.174, 0.965, 19.762], [3.47, 5.984, 20.207], [10.477, 2.952, 19.334], [5.2, 1.322, 23.17], [3.45, 7.985, 22.686], [1.698, 5.131, 24.696], [5.198, 5.132, 24.697], [7.056, 7.444, 20.33], [1.699, 1.322, 23.172], [8.7, 2.691, 24.645], [7.247, 2.937, 19.137], [4.795, 4.107, 20.134], [8.695, 5.132, 24.698], [6.947, 5.458, 22.883], [6.479, 7.49, 18.284], [6.952, 7.986, 22.685], [1.698, 7.94, 24.639], [6.951, 0.21, 22.882], [1.7, 10.381, 24.698], [1.831, 9.475, 18.826], [10.448, 3.986, 24.274], [1.713, 1.45, 20.989], [3.233, 7.948, 19.433], [8.722, 8.277, 19.359], [8.701, 1.323, 23.173], [10.446, 5.458, 22.884], [9.438, 0.974, 15.426], [3.483, 6.122, 16.2], [8.507, 4.686, 18.138], [9.522, 3.085, 14.012], [7.706, 7.254, 12.626], [1.266, 3.454, 17.535], [4.046, 5.679, 18.247], [4.018, 3.926, 16.206], [0.558, 9.529, 20.308], [6.791, 5.763, 15.01], [8.035, 8.863, 17.469], [5.965, 0.427, 12.693], [8.589, 0.338, 18.521], [3.064, 2.509, 18.445], [9.315, 9.941, 13.307], [6.111, 10.031, 17.49], [4.355, 4.797, 10.494], [0.949, 0.602, 18.184], [5.298, 9.935, 15.563], [3.496, 2.305, 14.649], [1.69, 2.867, 12.258], [5.827, 9.206, 10.067], [6.738, 2.778, 15.446], [8.413, 5.438, 13.413]]}, "structure_after_r2SCAN": {"cell_angstrom": [10.5, 10.5, 30.0], "elements": "O O O O O O Si O O O O O Si Si O O Si O O Si O O Si Si O O O Si O Si Si O O O O O Si O O O Si O O Si Si Si O Si Si Si Si Si O O Si Si O O O O O Si O O Si O O O O O O O Hf O Hf Hf O Hf Hf Hf O Hf O O O O O O O Hf Hf O Hf Hf O O O O Hf O O O Hf O O O O Hf O O O O O Hf O O O Hf Hf Hf O Hf O O O Hf Hf O O O O O O O O O O Hf Hf O O O Hf O O Lu Lu O Ag Lu O O O Ag Lu Ag O O O O O O Lu Lu Ag Ag Ag O", "tags": "110111010000111101000011111101010110011010100010111110011111100110000001211121212222122121212111212211212112111221112111122221221122122221211122111111111111111111111111", "positions_angstrom": [[5.198, 1.119, 14.192], [9.654, 8.71, 15.547], [5.738, 10.232, 6.413], [4.568, 6.557, 14.078], [5.844, 9.119, 19.678], [4.662, 2.334, 9.95], [6.43, 6.566, 7.641], [1.188, 6.716, 14.446], [1.25, 0.537, 7.526], [0.655, 1.933, 5.406], [3.642, 8.702, 6.851], [6.142, 5.999, 9.163], [4.826, 3.393, 11.206], [4.833, 6.286, 10.098], [10.057, 1.346, 9.193], [5.06, 1.671, 17.698], [0.728, 7.141, 8.042], [2.167, 1.768, 9.652], [9.621, 7.134, 5.496], [8.644, 1.46, 8.381], [10.139, 5.967, 7.8], [3.02, 0.403, 5.733], [3.983, 7.22, 12.77], [3.613, 0.989, 17.447], [0.519, 4.846, 12.566], [8.243, 1.097, 11.363], [0.086, 7.349, 12.065], [9.452, 4.283, 12.796], [0.461, 9.756, 5.3], [8.678, 10.031, 11.645], [0.999, 1.764, 8.563], [5.033, 7.122, 11.473], [2.16, 6.698, 7.39], [0.892, 7.469, 9.601], [6.446, 3.224, 11.478], [4.944, 6.432, 6.927], [1.363, 0.512, 5.91], [7.753, 2.491, 9.264], [9.721, 9.375, 10.568], [7.773, 0.113, 8.154], [3.679, 1.125, 9.68], [8.379, 9.39, 5.984], [6.588, 4.228, 16.501], [7.14, 9.61, 7.041], [4.124, 10.233, 6.791], [3.674, 7.267, 7.562], [2.407, 0.746, 12.991], [10.28, 2.947, 6.391], [0.462, 8.376, 10.88], [1.09, 6.361, 12.897], [2.868, 10.019, 12.128], [7.848, 2.63, 10.892], [1.192, 2.428, 15.295], [0.056, 8.493, 7.447], [9.87, 8.713, 5.994], [8.928, 9.88, 14.694], [1.713, 9.268, 11.307], [3.746, 8.873, 12.961], [3.907, 3.15, 12.469], [9.012, 3.663, 11.327], [7.34, 9.535, 14.902], [9.252, 5.818, 6.443], [8.962, 2.128, 6.929], [7.325, 9.14, 11.56], [10.074, 2.328, 15.154], [9.746, 4.379, 5.8], [3.961, 7.389, 9.157], [6.796, 8.162, 7.705], [7.65, 5.815, 6.849], [4.055, 0.388, 8.284], [0.745, 3.134, 7.706], [3.83, 10.507, 10.842], [4.815, 6.285, 22.764], [6.639, 5.155, 19.171], [3.032, 2.247, 20.184], [4.568, 8.364, 18.128], [4.814, 2.401, 24.238], [6.49, 0.514, 19.122], [3.065, 3.697, 23.868], [-0.202, 4.151, 20.463], [1.315, 2.401, 24.24], [6.566, 8.948, 23.865], [10.065, -0.082, 22.479], [6.565, 2.447, 22.283], [8.624, 6.288, 16.53], [4.818, 7.653, 24.235], [4.815, 10.093, 24.29], [9.543, 3.239, 16.38], [3.063, 2.446, 22.283], [-0.063, 6.841, 16.208], [3.065, 8.947, 23.865], [8.394, 3.846, 20.77], [6.563, 3.697, 23.867], [9.982, 7.338, 19.945], [3.81, 8.095, 16.262], [1.273, 5.364, 16.639], [3.065, -0.081, 22.476], [4.923, 1.364, 20.532], [8.313, 6.283, 22.765], [10.068, 7.698, 22.279], [1.854, 3.926, 19.759], [8.397, 6.427, 20.786], [10.065, 8.945, 23.866], [0.393, 7.767, 17.893], [3.066, 5.17, 22.478], [8.055, 0.875, 20.547], [4.821, 6.422, 20.637], [1.315, 6.283, 22.763], [9.915, 5.371, 18.923], [2.589, 6.536, 12.254], [3.391, 10.213, 18.433], [8.316, 7.652, 24.236], [8.315, 10.094, 24.294], [6.504, 3.54, 20.49], [1.153, 6.165, 20.665], [3.388, 0.559, 15.925], [10.066, 2.445, 22.285], [5.066, 3.832, 17.704], [9.777, 0.716, 19.391], [3.113, 5.746, 19.822], [10.026, 2.71, 18.998], [4.816, 1.034, 22.765], [3.066, 7.696, 22.281], [1.315, 4.843, 24.29], [4.815, 4.843, 24.292], [6.703, 7.142, 19.926], [1.315, 1.033, 22.767], [8.316, 2.402, 24.24], [6.886, 2.685, 18.773], [4.416, 3.866, 19.826], [8.311, 4.843, 24.294], [6.564, 5.169, 22.478], [6.178, 7.261, 17.866], [6.569, 7.698, 22.28], [1.315, 7.652, 24.234], [6.568, -0.079, 22.477], [1.316, 10.092, 24.293], [1.502, 9.279, 18.591], [10.064, 3.697, 23.869], [1.359, 1.207, 20.581], [2.876, 7.695, 19.092], [8.369, 8.072, 19.044], [8.317, 1.034, 22.768], [10.063, 5.169, 22.48], [9.367, 0.864, 15.178], [3.221, 5.955, 15.897], [8.28, 4.34, 17.867], [9.615, 2.953, 13.699], [7.77, 7.243, 12.64], [1.016, 3.403, 17.462], [3.855, 5.535, 17.917], [3.876, 3.821, 15.914], [0.189, 9.305, 20.03], [6.748, 5.966, 15.013], [7.752, 8.623, 17.124], [6.17, 0.19, 12.644], [8.234, 0.093, 18.134], [2.7, 2.186, 18.057], [9.343, 9.866, 13.097], [5.817, 9.795, 17.164], [4.356, 4.811, 10.486], [0.573, 0.314, 17.86], [5.018, 9.705, 15.238], [3.334, 2.223, 14.487], [1.519, 2.731, 12.135], [5.716, 9.249, 10.065], [6.447, 2.577, 15.144], [8.518, 5.41, 13.377]]}, "run_times": ["melt and quench of 2 cells with the learned potential PET-MAD, 64 runs (168 atoms): 2,308 to 5,326 s each on 4 vCPUs (AMD EPYC, Intel Xeon).", "r²SCAN relaxation, 125 runs (168 atoms): 147 to 1,434 s each on 16 vCPUs (AMD EPYC, Intel Xeon).", "HSE06 single point, 4 runs (168 atoms): 546 to 1,213 s each on 16 vCPUs (AMD EPYC, Intel Xeon)."]}